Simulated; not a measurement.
{"formula": "Ca3Ga2Sn4", "space_group": "C2/m", "property": "electric field gradients and quadrupole couplings", "method": {"name": "r²SCAN", "program": "dft", "known_error": "In our tests on 74 crystals, 83 quadrupole couplings of various elements lay typically 10% from the measured ones, and within 25% four times in five, though small ones can be far off."}, "notes": ["The gradients are for atoms at rest. Vzz is the tensor's principal value of largest size. A coupling is the size of eQVzz/h, for the isotope's tabulated quadrupole moment Q (Stone, IAEA, INDC(NDS)-0833, 2021). A site's number counts its element's sites in the structure's order.", "Spin–orbit coupling is left out, which can move the gradients at and beside Sn. In our tests it moved some heavy elements' by next to nothing, and Bi's in Bi₂Se₃ by over half."], "caution": "Some of these results are doubtful; see the notes after them.", "values": {"sites": {"Ca1": {"Vzz_1e21_V_per_m2": -1.75, "asymmetry": 0.21, "isotope": "43Ca", "quadrupole_coupling_size_MHz": 1.73, "highest_NQR_line_MHz": 0.369}, "Ca2": {"Vzz_1e21_V_per_m2": 0.51, "asymmetry": 0.18, "isotope": "43Ca", "quadrupole_coupling_size_MHz": 0.504, "highest_NQR_line_MHz": 0.108}, "Ga": {"Vzz_1e21_V_per_m2": 4.16, "asymmetry": 0.22, "Vzz_axis": "towards a neighbouring Sn", "isotope": "69Ga", "quadrupole_coupling_size_MHz": 17.2, "highest_NQR_line_MHz": 8.67}, "Sn1": {"Vzz_1e21_V_per_m2": -7.65, "asymmetry": 0.31}, "Sn2": {"Vzz_1e21_V_per_m2": -6.48, "asymmetry": 0.56}}}, "structure": {"cell": {"a": 16.647, "b": 4.418, "c": 7.196, "beta": 110.79}, "sites": [["Ca", "2a", 0, 0, 0], ["Ca", "4i", 0.1397, 0, 0.6099], ["Ga", "4i", 0.3412, 0, 0.0408], ["Sn", "4i", 0.2057, 0, 0.2033], ["Sn", "4i", 0.4927, 0, 0.6862]], "relaxed_in": "r²SCAN", "starting_structure": "a calculated one from the Alexandria database"}, "ground_state": {"method": "r²SCAN", "program": "dft", "energy_above_hull_meV_per_atom": 97, "magnetic_order": "none"}, "notes_on_the_results": {"notes": ["By Löwdin's projections, Ga's p orbital along the axis of Vzz holds 0.66 electrons, and the two across it 0.76 each on average. These counts move charge from anions to cations, so they compare only between sites with like neighbours, and to about 0.03 electron. In our tests an imbalance of under 0.2 electron followed the gradient poorly.", "At Ca1, Ca2, Sn1 and Sn2, a coarser mesh of k-points may change the gradient by up to a quarter, or by 0.04 × 10²¹ V/m² where it is small."]}, "run_times": {"this_property": ["r²SCAN single point with electric field gradients, 2 runs (9 atoms): 28 s (800 k-points) and 61 s (1,728 k-points) on 16 vCPUs (Intel Xeon).", "r²SCAN single point (9 atoms, 384 k-points): 20 s on 16 vCPUs (Intel Xeon).", "Together these used 29 vCPU-minutes."]}}